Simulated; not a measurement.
{"formula": "Au2ZnSb", "space_group": "R-3m", "property": "orbital make-up of the electronic states", "method": {"name": "r²SCAN, with Löwdin's projections of the states", "program": "our DFT code", "known_error": "In our tests on 61 crystals, our DFT code and VASP agreed within 0.05 eV on a centre and 1 point on a share nine times in ten, but another choice of orbitals often changes a share by 10 to 60% of itself, and typically moves a centre by 0.1 eV, or by 0.3 for an early metal's d and 0.7 for a metal's p."}, "notes": ["Our DFT code projects the states on free atoms' orbitals, made orthogonal by Löwdin's method, and our own script averages over energy, so counts and shares are approximate.", "A shell's centre is the mean energy of the middle 80% of its filled states, over all its element's atoms, and its marks are the means around their 10% and 90% points. Its count includes its share of the bonds, so a formally empty shell has one too.", "In our tests against measurement (in arXiv:1505.05245 and arXiv:2007.11150), r²SCAN put the d states of Zn and Cd 1.6 to 3.2 eV too high.", "Energies are from the Fermi level, and states are counted down to −12 eV, or −17 for Zn 3d, Sb 5s and Sb 5p. A shell may have gaps between its marks, so its centre is a mean and needn't be a level. Weight in a distant band can pull a mark far out, and the centre too.", "Densities of states are of both spins, and are converged to about 5%, except beside narrow peaks and in dips. Those at the Fermi level are averaged over about 0.1 eV, so beside a steep edge they take in its tail.", "The rest of the states lies in shells that aren't named, such as most elements' outer s, or in no orbital, as between the atoms. Most metals' empty p shells aren't projected on, so their neighbours' counts and shares take in part of that weight.", "These states are calculated without spin–orbit coupling, which would split Au 5d and Sb 5p."], "values": {"filled_shells": {"Au 5d": {"electrons_per_atom": 9.7, "centre_eV": -4.81, "lower_mark_eV": -6.4, "upper_mark_eV": -3.5}, "Zn 3d": {"electrons_per_atom": 10.0, "centre_eV": -7.64, "lower_mark_eV": -7.8, "upper_mark_eV": -6.6}, "Sb 5s": {"electrons_per_atom": 1.9, "centre_eV": -9.31, "lower_mark_eV": -11.1, "upper_mark_eV": -2.8}, "Sb 5p": {"electrons_per_atom": 3.5, "centre_eV": -3.52, "lower_mark_eV": -6.8, "upper_mark_eV": -0.5}}, "states_at_the_fermi_level_per_eV_per_atom": 0.4, "mean_states_per_eV_per_atom_in_ranges_from_the_fermi_level": {"−1.5 to 0 eV": 0.35, "−0.3 to 0 eV": 0.4, "0 to 0.3 eV": 0.4, "0 to 1.5 eV": 0.39}, "shares_at_the_fermi_level_percent": {"Sb 5p": 46, "Au 5d": 13, "Sb 5s": 2, "the rest": 39}, "states_at_the_fermi_level_per_eV_per_atom_of_its_element": {"Au 5d": 0.1, "Zn 3d": 0.008, "Sb 5s": 0.03, "Sb 5p": 0.74}}, "structure": {"cell": {"a": 4.158, "c": 16.152}, "sites": [["Au", "6c", 0, 0, 0.267], ["Zn", "3a", 0, 0, 0], ["Sb", "3b", 0, 0, 0.5]], "relaxed_in": "r²SCAN", "starting_structure": "a calculated one from the Alexandria database"}, "ground_state": {"method": "r²SCAN", "program": "our DFT code", "energy_above_hull_meV_per_atom": 117, "magnetic_order": "none"}, "notes_on_the_results": {"notes": ["Within 1.5 eV of the Fermi level the density of states, per eV and atom and averaged over about 0.1 eV, is highest (0.41) at +1.10 eV. Within 1.5 eV of the Fermi level it is lowest (0.29) at −0.65 eV."]}, "run_times": {"this_property": ["Our DFT code, r²SCAN single point with density of states (4 atoms, 10×10×10 k-mesh, 19×19×19 k-mesh for the density of states): 13 s on 16 vCPUs (Intel Xeon)."]}}